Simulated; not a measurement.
{"property": "binding of a point defect to a dislocation", "host": "SiC", "host_structure": "zinc-blende", "dislocation": "Lomer edge dislocation", "burgers_vector": "1/2⟨110⟩, 3.08 Å long", "line": "⟨110⟩", "glide_plane": "{001}", "core": "C core", "form": "5/7 ring (rings as seen along the line)", "defect": "V in place of Si", "series": ["Substitutes for Si, and its vacancy, at the Lomer edge dislocation (C core) in 3C-SiC, by defect", "V in place of Si at the dislocations of 3C-SiC, by dislocation"], "definition": "The defect's energy in the perfect crystal less that at its best place found at the core, each over the same cell without it, so that a positive value means attraction. The defect is defined by the atoms added and removed, and may take any shape. The main value has the Fermi level at the middle of each method's own gap, and on each side the charge that HSE06 makes stable there, among those found. The cores' own bands keep their filling.", "cell": "A periodic cell of 560 atoms, 12.3 Å long along the line, has two straight dislocations of opposite sign. Each lies 15 Å from the nearest other, and the cell was strained to cancel its mean stress, except along the line. The two cores are chemically unlike. One dislocation takes the defect.", "method": "Plane-wave PAW DFT in our DFT code, at 0 K, with no vibrations or spin–orbit coupling. Every run has a cutoff of 330 eV (the middle of its fade, and below the program's default for many elements) and Gaussian smearing of 0.01 eV. r²SCAN relaxed the structures, at its own lattice. The values in HSE06 and a dielectric-dependent r²SCAN hybrid (15.3% exact exchange, which is 1/ε∞ in r²SCAN) are single points on those. Each supercell's energy follows our DFT code's search for lower electronic states, magnetic ones included. The reference is a perfect supercell of 576 atoms with the same length along the line. Forces are under 0.02 eV/Å, at the k-point (¼, ¼, ¼). Charged cells have Kumagai and Oba's correction, with r²SCAN's static permittivity (a mean of 9.8), and the two cells are aligned by the potential at the atoms farthest from the cores. A charge counts only where our own test finds its carriers bound to the defect, and not spread through the cell or along a core. A carrier that only a hybrid's own relaxation would trap is missed.", "search": "At the core the learned potential PET-OMat made 55 relaxations, from unlike sites and from random leaps. At each charge of the main search another learned potential relaxed 33 starts. DFT relaxed 13 structures: the lowest of those and some sites picked for their strain or bonding, and at other charges its own lowest. The perfect crystal was searched likewise, with 3 in DFT.", "known_errors": "This kind of calculation missed its small check against measurements. In Si, r²SCAN binds neutral O 44% and neutral B 90% more strongly than measured, and neutral Au 53% more weakly, though measurements average over sites. A weaker check of sites, mostly against images of nitride alloys, passed with 9 of 10: in eight cases in GaN, AlN and diamond (four from one experiment) r²SCAN puts the solute on the observed side of the core, as its size alone would, and in GaN it picks the dislocation that gathers more Al, but not the one that gathers more Mg. Binding energies in other hosts, and the charge levels, are unchecked. In 15 repeats, a cell with 1.8 times the atoms changed r²SCAN's binding by 0.025 eV (3%) on average, and by up to 0.08 eV (20%) for a charged dopant in GaAs. In 5, a longer line changed it by 0.016 eV (1%) on average. In 29 random cases, two searches from different seeds, one twice as wide and neither with exchanges of atoms, gave main values within 0.05 eV in 25. For a vacancy and an interstitial in SiC they differed by 0.6 and 0.7 eV (19 and 66%). In 6 cases the energy at some charge differed by over 0.1 eV, so the other charges and the levels are less sure. On 67 bindings in 14 semiconductors, r²SCAN in VASP differed by 0.024 eV (2%) on average, and at most by 0.18 eV (43%), for Cu in InP. That leaves out five in which VASP ended in another spin state, and those in which it gave no value. In 58 tests of r²SCAN, PBEsol and RPBE on small cells, these settings gave forces within 0.5% of those at 600 eV with the default cores.", "doubts": ["Some of these results are doubtful; see the notes after them."], "charge": {"at_the_core": 0, "in_the_perfect_crystal": 1}, "binding_energy_eV": {"r²SCAN": 0.78, "HSE06": 0.94, "dielectric-dependent r²SCAN hybrid": 1.03}, "by_charge": {"+1": {"r²SCAN at the core": "4 C at 1.85–2.01 Å, 0.0 μB", "r²SCAN in the perfect crystal": "4 C at 1.92 Å, 0.0 μB", "binding_eV": {"r²SCAN": 0.49, "HSE06": 0.49}}, "0": {"r²SCAN at the core": "4 C at 2.01–2.14 Å, 1.0 μB", "r²SCAN in the perfect crystal": "4 C at 1.97 Å, 1.0 μB", "binding_eV": {"r²SCAN": 0.99, "HSE06": 0.98}}, "−1": {"r²SCAN at the core": "4 C at 2.08–2.19 Å, 2.0 μB", "r²SCAN in the perfect crystal": "4 C at 2.01–2.02 Å, 2.0 μB, and metastable, as freeing carriers to a band gains 0.12 eV"}}, "charge_levels": {"about": "Transitions between the charges that count, in eV above the perfect crystal's valence edge, so with no shallow, hydrogen-like ones. HSE06 has only the charges that r²SCAN makes stable in or near its gap, at the core or in the crystal. The core's are given only within the window in which the clean core stays neutral, as judged by the clean array's bands and by opening a bond to trap two carriers.", "r²SCAN": {"crystal's_gap": 1.72, "in_the_perfect_crystal": {"+1/0": 1.07}, "window": [0.34, 1.66], "at_the_core": {"+1/0": 0.58, "0/−1": 1.07}, "binding_eV_with_the_Fermi_level_at_the_window's_ends": [0.49, 1.58]}, "HSE06": {"crystal's_gap": 2.23, "in_the_perfect_crystal": {"+1/0": 1.16, "0/−1": 2.08}, "window": [0.34, 2.18], "at_the_core": {"+1/0": 0.67, "0/−1": 1.24}, "binding_eV_with_the_Fermi_level_at_the_window's_ends": [0.49, 1.82]}}, "structures_in_r²SCAN": {"about": "Of the main states. Atoms are given in Å from the guest, with z along the line, and at the core y normal to {001}. The crystal's nearest neighbours are 1.89 Å apart. A Löwdin charge depends on its basis, and suits only a comparison of the two places.", "clean_core": {"period_ang": 3.08, "in_6.16_ang_of_line": {"rings_of_3_4_5_or_7_atoms": {"5": 4, "7": 4}, "atoms_without_their_four_usual_neighbours": {"C bonded to 1 C and 3 Si": 4}}, "shortest_and_longest_bonds_ang": {"Si–C": [1.79, 2.07], "C–C": [1.64, 1.64]}, "least_and_greatest_bond_angle_deg": [92, 129]}, "at_the_core": {"ang_from_the_core's_middle": 3.1, "side": "away from the extra half-plane (stretched)", "clean_site's_Voronoi_volume_percent_over_the_crystal's": 19.8, "clean_site's_neighbours": {"C": 4}, "electron's_potential_energy_at_the_clean_site_over_the_far_atoms'_eV": -0.91, "nearest_atoms": "4 C at 2.01–2.14 Å", "ang_off_its_site": 0.08, "host_atoms_that_moved_over_0.3_bonds": 0, "Lowdin_charge_e": 1.17, "moment_added_to_the_cell_muB": 1.0, "guest's_Hirshfeld_moment_muB": 1.02, "atoms": ["V 0.00 0.00 0.00", "C 0.00 -1.30 1.54", "C 0.00 -1.30 -1.54", "C 1.87 1.03 0.00", "C -1.88 1.03 0.00", "Si 0.00 -0.06 3.06", "Si 0.00 -0.06 -3.06", "Si 1.59 -2.44 -1.54", "Si 1.59 -2.44 1.54", "Si -1.59 -2.44 1.54", "Si -1.59 -2.44 -1.54", "Si 2.03 2.11 1.54", "Si 2.03 2.11 -1.54", "Si -2.03 2.11 1.54", "Si -2.03 2.11 -1.54", "Si 3.31 -0.20 0.00", "Si -3.31 -0.20 0.00"]}, "in_the_perfect_crystal": {"nearest_atoms": "4 C at 1.92 Å", "ang_off_its_site": 0.0, "host_atoms_that_moved_over_0.3_bonds": 0, "Lowdin_charge_e": 1.18, "moment_added_to_the_cell_muB": 0.0, "charge_correction_eV": 0.11, "atoms": ["V 0.00 0.00 0.00", "C 0.00 1.92 0.00", "C -1.81 -0.64 0.00", "C 0.91 -0.64 1.57", "C 0.91 -0.64 -1.57", "Si -0.02 0.01 3.10", "Si -0.02 0.01 -3.10", "Si 0.89 -2.55 1.54", "Si 2.70 0.01 -1.54", "Si 2.70 0.01 1.54", "Si 0.89 -2.55 -1.54", "Si -2.68 0.01 1.56", "Si -0.90 2.53 1.56", "Si -0.90 2.53 -1.56", "Si -1.78 -2.55 0.00", "Si -2.68 0.01 -1.56", "Si 1.81 2.53 0.00"]}}, "notes_on_the_results": {"doubts": ["So whatever happens over about 5 Å from a core may owe more to the cell than to a lone dislocation."]}, "run_times": ["r²SCAN relaxation of the host alone in the dipole's cell, with a search for lower electronic states, in our DFT code (560 atoms): 261 s on 16 vCPUs (AMD EPYC).", "a search of a defect's sites and shapes, with the learned potential PET-OMat, 2 runs (560 to 576 atoms): 191 to 258 s each on 16 vCPUs (AMD EPYC).", "r²SCAN relaxation of the defect in the dipole's cell, with a search for lower electronic states, in our DFT code, 13 runs (560 atoms): 29 to 63 s each on one H100.", "relaxations with a learned potential, and not DFT, 6 runs (560 to 576 atoms): 3 to 7 s each on one shared H100.", "HSE06 single point of the defect in the dipole's cell, with a search for lower electronic states, in our DFT code, 3 runs (560 atoms): 39 to 83 s each on one H100.", "HSE06 single point of the host alone in the dipole's cell, with a search for lower electronic states, in our DFT code (560 atoms): 32 s on one H100.", "r²SCAN relaxation of carriers that the clean core traps, in the dipole's cell, with a search for lower electronic states, in our DFT code, 2 runs (560 atoms): 290 to 336 s each on 16 vCPUs (AMD EPYC).", "dielectric-dependent r²SCAN hybrid single point of the defect in the dipole's cell, with a search for lower electronic states, in our DFT code (560 atoms): 85 s on one H100.", "dielectric-dependent r²SCAN hybrid single point of the host alone in the dipole's cell, with a search for lower electronic states, in our DFT code (560 atoms): 39 s on one H200.", "r²SCAN relaxation of the host alone in the perfect supercell, with a search for lower electronic states, in our DFT code (576 atoms): 245 s on 16 vCPUs (AMD EPYC).", "r²SCAN relaxation of the defect in the perfect supercell, with a search for lower electronic states, in our DFT code, 3 runs (576 atoms): 24 to 45 s each on one H100.", "HSE06 single point of the defect in the perfect supercell, with a search for lower electronic states, in our DFT code, 3 runs (576 atoms): 36 to 106 s each on one H100.", "HSE06 single point of the host alone in the perfect supercell, with a search for lower electronic states, in our DFT code (576 atoms): 29 s on one H200.", "dielectric-dependent r²SCAN hybrid single point of the defect in the perfect supercell, with a search for lower electronic states, in our DFT code (576 atoms): 45 s on one H100.", "dielectric-dependent r²SCAN hybrid single point of the host alone in the perfect supercell, with a search for lower electronic states, in our DFT code (576 atoms): 36 s on one H200."]}